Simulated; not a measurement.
{"formula": "YScHf", "space_group": "Cmcm", "property": "electric field gradients and quadrupole couplings", "method": {"name": "r²SCAN", "program": "dft", "known_error": "In our tests on 74 crystals, 83 quadrupole couplings of various elements lay typically 10% from the measured ones, and within 25% four times in five, though small ones can be far off."}, "notes": ["The gradients are for atoms at rest. Vzz is the tensor's principal value of largest size. A coupling is the size of eQVzz/h, for the isotope's tabulated quadrupole moment Q (Stone, IAEA, INDC(NDS)-0833, 2021).", "Spin–orbit coupling is left out, which can move the gradients at and beside Hf. In our tests it moved some heavy elements' by next to nothing, and Bi's in Bi₂Se₃ by over half."], "caution": "Some of these results are doubtful; see the notes after them.", "structure": {"cell": {"a": 3.27, "b": 19.096, "c": 5.075}, "sites": [["Y", "4c", 0, 0.1999, 0.25], ["Sc", "4c", 0, 0.395, 0.25], ["Hf", "4c", 0, 0.0351, 0.25]], "relaxed_in": "r²SCAN", "starting_structure": "a calculated one from the Alexandria database"}, "values": {"sites": {"Y": {"Vzz_1e21_V_per_m2": 7.06, "asymmetry": 0.17}, "Sc": {"Vzz_1e21_V_per_m2": 1.04, "asymmetry": 0.81, "Vzz_axis": "along b", "isotope": "45Sc", "quadrupole_coupling_size_MHz": 5.52, "highest_NQR_line_MHz": 1.1}, "Hf": {"Vzz_1e21_V_per_m2": 12.1, "asymmetry": 0.75, "isotope": "177Hf", "quadrupole_coupling_size_MHz": 987, "highest_NQR_line_MHz": 199}}}, "ground_state": {"method": "r²SCAN", "program": "dft", "energy_above_hull_meV_per_atom": 109, "magnetic_order": "none"}, "notes_on_the_results": {"notes": ["At Y and Hf, a coarser mesh of k-points may change the gradient by up to a quarter, or by 0.04 × 10²¹ V/m² where it is small.", "Where the asymmetry is near 1, Vzz's sign and axis say little."]}, "run_times": {"this_property": ["r²SCAN single point with electric field gradients, 2 runs (6 atoms): 10 s (1,280 k-points) and 26 s (2,500 k-points) on 16 vCPUs."]}}